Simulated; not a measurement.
{"formula": "Ba2AgSn6", "space_group": "P-3m1", "property": "electric field gradients and quadrupole couplings", "method": {"name": "r²SCAN", "program": "dft", "known_error": "In our tests on 74 crystals, 83 quadrupole couplings of various elements lay typically 10% from the measured ones, and within 25% four times in five, though small ones can be far off."}, "notes": ["The gradients are for atoms at rest. Vzz is the tensor's principal value of largest size. A coupling is the size of eQVzz/h, for the isotope's tabulated quadrupole moment Q (Stone, IAEA, INDC(NDS)-0833, 2021).", "Spin–orbit coupling is left out, which can move the gradients at and beside Sn. In our tests it moved some heavy elements' by next to nothing, and Bi's in Bi₂Se₃ by over half.", "The remaining notes are on the crystal's structure and ground state.", "r²SCAN puts grey tin, the reference for Sn, about 0.1 eV per atom too far below white tin, the metal (against the real difference in Mehl et al., arXiv:2010.07168). So a metal's formation energy can be about 0.1 eV too high for each Sn atom, as our fit to measured intermetallics also finds, with a wide scatter. That changes its energy above the hull only where elemental Sn is a competing phase."], "caution": "Some of these results are doubtful; see the notes after them.", "values": {"sites": {"Ba": {"Vzz_1e21_V_per_m2": -0.89, "asymmetry": 0.0, "Vzz_axis": "along c", "isotope": "137Ba", "quadrupole_coupling_size_MHz": 5.07, "highest_NQR_line_MHz": 2.54}, "Ag": {"Vzz_1e21_V_per_m2": -3.23, "asymmetry": 0.0}, "Sn": {"Vzz_1e21_V_per_m2": 11.7, "asymmetry": 0.77}}}, "structure": {"cell": {"a": 7.009, "c": 6.285}, "sites": [["Ba", "2d", "1/3", "2/3", 0.1578], ["Ag", "1a", 0, 0, 0], ["Sn", "6i", 0.173, 0.827, 0.6702]], "relaxed_in": "r²SCAN", "starting_structure": "a calculated one from the Alexandria database"}, "ground_state": {"method": "r²SCAN", "program": "dft", "energy_above_hull_meV_per_atom": 43, "magnetic_order": "none"}, "notes_on_the_results": {"notes": ["At Ba, a coarser mesh of k-points changes the gradient by 11%.", "At Ag and Sn, a coarser mesh of k-points may change the gradient by up to a quarter, or by 0.04 × 10²¹ V/m² where it is small."]}, "run_times": {"this_property": ["r²SCAN single point with electric field gradients, 2 runs (9 atoms): 13 s (810 k-points) and 19 s (1,911 k-points) on 16 vCPUs (AMD EPYC)."]}}